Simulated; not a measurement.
{"formula": "Cu3Sn", "space_group": "Fm-3m", "property": "phonon-limited electrical resistivity", "method": {"name": "An attempt at harmonic phonons and their coupling to the electrons by linear response in r²SCAN, without spin–orbit coupling", "program": "dft", "known_error": "In our tests, several metals that have been made had an imaginary phonon in PBEsol, and of the 48 that didn't, three had one in r²SCAN."}, "notes": ["The remaining notes are on the crystal's structure and ground state.", "r²SCAN puts grey tin, the reference for Sn, about 0.1 eV per atom too far below white tin, the metal (against the real difference in Mehl et al., arXiv:2010.07168). So a metal's formation energy can be about 0.1 eV too high for each Sn atom, as our fit to measured intermetallics also finds, with a wide scatter. That changes its energy above the hull only where elemental Sn is a competing phase."], "caution": "The crystal's structure or ground state is in some doubt; see the notes after the results.", "structure": {"cell": {"a": 6.082}, "sites": [["Cu", "4a", 0, 0, 0], ["Cu", "8c", 0.25, 0.25, 0.25], ["Sn", "4b", 0.5, 0.5, 0.5]], "relaxed_in": "r²SCAN", "starting_structure": "a calculated one from the Materials Project"}, "values": {"resistivity_300K_microohm_cm": null}, "ground_state": {"method": "r²SCAN", "program": "dft", "energy_above_hull_meV_per_atom": 89, "magnetic_order": "none"}, "notes_on_the_results": {"notes": ["No value is given. In r²SCAN it has an imaginary harmonic phonon, of 4.6i meV at q = (0.67, 0, 0) in the reciprocal axes of the cell that is given. The crystal may distort, or be held by its atoms' own motion, or the functional may be wrong. A mode this small can also come from too few k-points. Over the two modes of that frequency, Cu has 77% of the atoms' mean square displacement and Sn 23%. Of the mean square motion between Cu and its nearest neighbours (Cu and Sn), 7% is along the bonds and the rest across them. The run stops at the first phonon past about 2.5i meV, so any that it hadn't reached may be more strongly imaginary.", "The remaining notes are on the crystal's structure and ground state.", "Another structure of this formula, one from the Materials Project in space group P6_3/mmc, lies 62 meV per atom below the crystal."]}, "run_times": {"this_property": ["r²SCAN single point (4 atoms, 6×6×6 k-mesh): 3 s on 4 vCPUs (AMD EPYC).", "r²SCAN relaxation, 2 runs (4 atoms, 4 steps): 6 s (9×9×9 k-mesh) and 13 s (16×16×16 k-mesh) on 4 vCPUs (AMD EPYC).", "r²SCAN DFPT electron–phonon coupling with its ground state, Boltzmann resistivity and Eliashberg equations, stopped early after an imaginary phonon (4 atoms, 9×9×9 k-mesh, 3×3×3 q-mesh): 5.1 min on 16 vCPUs (AMD EPYC).", "Together these used 83 vCPU-minutes."]}}